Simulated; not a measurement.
{"formula": "Ba2GaSbO", "space_group": "P2_1/m", "property": "Seebeck coefficient against doping and temperature", "of": {"carriers": "holes"}, "method": {"name": "Boltzmann equation at a constant relaxation time, on HSE06's bands with spin–orbit coupling, as our own script fitted them to its levels and r²SCAN's", "program": "The DFT code and BoltzTraP2 26.3.1", "known_error": "In our tests on 16 doped crystals with gaps under 1 eV in r²SCAN, it missed 66 measured coefficients by 20 μV/K in the median, and nine in ten by under 70. Our checks add no k-points between the lines that a note describes, so a value can occasionally be off by several times what they show, above all where many bands cross near an edge, as in a supercell."}, "notes": ["The undoped values hang on the gap, and the coefficient above all on the assumption that electrons and holes have the same relaxation time. At 300 K they hold only for a perfect crystal, since a real one's defects can outnumber so few carriers.", "Each mass is that of one parabolic band with as many holes and the same conductivity or Seebeck coefficient. Those are of the holes alone, and count the undoped crystal's own among them.", "The values without an axis are for grains of all orientations side by side. In so low a symmetry the axes are the conductivity's principal ones, which are found anew at each doping and temperature.", "While one sign of carrier conducts, the coefficient depends on how the relaxation time changes with energy, and not on its length. The second set of values has scattering in proportion to the density of states, which in doped crystals missed measurements by more, nearly always falling short, and sometimes had the wrong sign.", "The highest power factor is sought among the dopings of 10¹⁷ to 10²¹ per cm³ that give the coefficient the carriers' own sign, and leave the Fermi level within 0.5 eV of the gap.", "Doping only moves the Fermi level in the static crystal's bands, which is crude at 10²¹ per cm³. Phonon drag and polarons are left out, and whether the crystal can be so doped or so heated isn't calculated."], "caution": "Some of these results are doubtful; see the notes after them.", "structure": {"cell": {"a": 6.807, "b": 4.539, "c": 9.98, "beta": 104.46}, "sites": [["Ba", "2e", 0.1864, 0.25, 0.4088], ["Ba", "2e", 0.7045, 0.25, 0.9135], ["Ga", "2e", 0.649, 0.25, 0.3235], ["Sb", "2e", 0.1736, 0.25, 0.7881], ["O", "2e", 0.3729, 0.25, 0.2205]], "relaxed_in": "r²SCAN+rVV10", "starting_structure": "a calculated one from the Alexandria database"}, "values": {"net_doping_per_cm3": [1e+18, 1e+19, 1e+20, 1e+21], "seebeck_coefficient_microvolt_per_K": {"300 K": [510, 314, 133, 24], "600 K": [424, 394, 204, 48], "900 K": [-69, 302, 243, 69]}, "seebeck_coefficient_with_scattering_by_density_of_states_microvolt_per_K": {"300 K": [467, 270, 92, 10], "600 K": [-67, 338, 164, 25], "900 K": [-281, -36, 198, 42]}, "seebeck_coefficient_by_axis_microvolt_per_K": {"best conducting": {"300 K": [504, 307, 125, 33], "600 K": [383, 388, 201, 65], "900 K": [-133, 270, 249, 91]}, "second": {"300 K": [509, 312, 132, 10], "600 K": [501, 388, 196, 24], "900 K": [-46, 346, 229, 38]}, "third": {"300 K": [560, 363, 173, 24], "600 K": [368, 428, 234, 46], "900 K": [161, 304, 259, 60]}}, "conductivity_over_relaxation_time_1e18_per_ohm_m_s": {"300 K": [0.053, 0.53, 4.9, 29], "600 K": [0.054, 0.44, 4.2, 28], "900 K": [0.33, 0.47, 3.7, 26]}, "conductivity_over_relaxation_time_by_axis_1e18_per_ohm_m_s": {"best conducting": {"300 K": [0.081, 0.8, 7.0, 43], "600 K": [0.081, 0.63, 5.9, 43], "900 K": [0.57, 0.7, 5.2, 41]}, "second": {"300 K": [0.065, 0.64, 5.9, 30], "600 K": [0.06, 0.52, 4.9, 27], "900 K": [0.3, 0.5, 4.1, 24]}, "third": {"300 K": [0.014, 0.14, 1.6, 16], "600 K": [0.023, 0.17, 1.7, 15], "900 K": [0.13, 0.21, 1.7, 13]}}, "undoped_seebeck_coefficient_microvolt_per_K": {"300 K": -335, "600 K": -184, "900 K": -132}, "undoped_seebeck_coefficient_with_scattering_by_density_of_states_microvolt_per_K": {"300 K": -819, "600 K": -422, "900 K": -287}, "undoped_seebeck_coefficient_by_axis_microvolt_per_K": {"best conducting": {"300 K": -398, "600 K": -248, "900 K": -189}, "second": {"300 K": -456, "600 K": -201, "900 K": -124}, "third": {"300 K": 175, "600 K": 146, "900 K": 131}}, "undoped_conductivity_over_relaxation_time_1e18_per_ohm_m_s": {"300 K": 0.00011, "600 K": 0.04, "900 K": 0.35}, "undoped_conductivity_over_relaxation_time_by_axis_1e18_per_ohm_m_s": {"best conducting": {"300 K": 0.00018, "600 K": 0.068, "900 K": 0.61}, "second": {"300 K": 0.0001, "600 K": 0.037, "900 K": 0.32}, "third": {"300 K": 4.6e-05, "600 K": 0.015, "900 K": 0.12}}, "undoped_carriers_of_each_sign_per_cm3": {"300 K": 620000000000000.0, "600 K": 2.6e+17, "900 K": 2.8e+18}, "fermi_level_below_the_valence_band_top_eV": {"300 K": [-0.09, -0.03, 0.05, 0.27], "600 K": [-0.24, -0.12, 0.01, 0.26], "900 K": [-0.32, -0.23, -0.04, 0.25]}, "conductivity_mass_in_electron_masses": {"300 K": [0.53, 0.53, 0.58, 0.96], "600 K": [0.64, 0.64, 0.68, 1.0], "900 K": [0.74, 0.74, 0.77, 1.1]}, "seebeck_mass_in_electron_masses": {"300 K": [1.1, 1.1, 1.1, 0.79], "600 K": [1.1, 1.1, 1.1, 0.81], "900 K": [1.0, 1.0, 1.0, 0.79]}, "highest_power_factor_over_relaxation_time_1e10_W_per_m_K2_s": {"300 K": 8.8, "600 K": 18, "900 K": 25}, "doping_at_that_power_factor_per_cm3": {"300 K": 7e+19, "600 K": 2e+20, "900 K": 2e+20}, "seebeck_coefficient_at_that_power_factor_microvolt_per_K": {"300 K": 155, "600 K": 168, "900 K": 173}, "gap_of_these_bands_eV": 0.51}, "ground_state": {"method": "r²SCAN+rVV10", "program": "dft", "energy_above_hull_meV_per_atom": 60, "magnetic_order": "none"}, "notes_on_the_results": {"notes": ["The bands are r²SCAN's, corrected by a fit to HSE06's own levels at 42 k-points. Near the edges the fit misses a point that is left out of it by about 2 meV, on average.", "The bands have a gap of 0.51 eV, against a gap of 0.36 eV in r²SCAN with spin–orbit coupling. HSE06 was made self-consistent on a thin k-mesh, which can widen a narrow gap by about 0.05 eV.", "Within 0.3 eV of their top, the valence bands have maxima at a point near k = (0.5, 0.12, 0) (2 valleys). Here k is in the reciprocal axes of the conventional cell. Valleys with a barrier of under 15 meV between them count as one. Where two bands cross, the interpolation can make the crossing look like a valley.", "The sums count the calculated bands' states within 1.2 eV of the band edges, with BoltzTraP2's limit on the Fermi function's argument (fd._FD_XMAX) set to 60. For the second set, our script finds the mean squared velocity at each energy in bins of 0.005 meV, on up to eight randomly shifted k-meshes.", "BoltzTraP2 interpolated the bands from 3,059 k-points that symmetry leaves distinct, and misses further points near the edges by about 1 meV. The crystal's lattice planes lie up to 9.7 Å apart, so each k-point near a band edge was put on a line of 16 across the zone, at right angles to those planes. As a check, the sums were repeated with lines of half as many, and with a Fourier series that is smoother from one line to the next, each time with other random shifts. That changes the given tables of Seebeck coefficients and conductivities by 5% or less, with a coefficient's size taken as at least 86 μV/K and at most 500.", "The undoped crystal's own electrons and holes change the coefficient by 10 μV/K or more up to 10¹⁸ per cm³ at 600 K and up to 10¹⁹ at 900 K, and the second set's often at heavier doping and lower temperature too. Those values, of which some even have their sign reversed, hang on the gap, and on giving electrons and holes the same relaxation time.", "The remaining notes are on the crystal's structure and ground state.", "In r²SCAN+rVV10, a gap as narrow as this crystal's is often half the real one, or less."]}, "run_times": {"this_property": ["r²SCAN single point, 2 runs (10 atoms): 8 s (36 k-points) and 15 s (120 k-points) on 4 vCPUs (AMD EPYC).", "r²SCAN single point with band energies (10 atoms, 80 k-points, bands at 142 k-points): 12 s on 16 vCPUs (AMD EPYC).", "r²SCAN single point with band energies, 2 runs (10 atoms, 80 k-points): 14 s (bands at 17 k-points) and 17 s (bands at 38 k-points) on 4 vCPUs (AMD EPYC).", "r²SCAN+SOC single point with band energies, 9 runs (10 atoms, 72 k-points): from 8 s (bands at 8 k-points) to 31 s (bands at 90 k-points) on 16 vCPUs (AMD EPYC), summing to 2.6 min.", "Gaussian-process model of a hybrid's correction to the bands, 3 runs: 1 to 2 s each on 4 vCPUs, summing to 4 s.", "HSE06+SOC single point with band energies, 2 runs (10 atoms, 12 k-points, light settings): 2.6 min (bands at 20 k-points) and 4.3 min (bands at 16 k-points) on 16 vCPUs (Intel Xeon).", "r²SCAN+SOC single point with band energies, 21 runs (10 atoms, 72 k-points): from 32 s to 5.7 min (both of those: bands at 128 k-points) on 16 vCPUs (Intel Xeon), summing to 43 min.", "BoltzTraP2, band interpolation and Boltzmann transport (10 atoms, 6 bands, 3,059 irreducible k-points): 1.7 min on 16 vCPUs (AMD EPYC).", "BoltzTraP2, band interpolation and Boltzmann transport, 2 runs (10 atoms, 6 bands): 51 s (1,535 irreducible k-points) and 68 s (3,059 irreducible k-points) on 4 vCPUs (AMD EPYC).", "BoltzTraP2, band interpolation and search for valleys (10 atoms, 6 bands, 382 irreducible k-points): 10 s on 4 vCPUs (AMD EPYC).", "Together these used 15 vCPU-hours."]}}